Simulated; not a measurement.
{"formula": "WPd12Al3", "space_group": "P4/mmm", "property": "electric field gradients and quadrupole couplings", "method": {"name": "r²SCAN", "program": "our DFT code", "known_error": "In our tests on 74 crystals, 83 quadrupole couplings of various elements lay typically 10% from the measured ones, and within 25% four times in five, though small ones can be far off."}, "notes": ["The gradients are for atoms at rest. Vzz is the tensor's principal value of largest size. A coupling is the size of eQVzz/h, for the isotope's tabulated quadrupole moment Q (Stone, IAEA, INDC(NDS)-0833, 2021). A site's number counts its element's sites in the structure's order.", "Spin–orbit coupling is left out, which can move the gradients at and beside W. In our tests it moved some heavy elements' by next to nothing, and Bi's in Bi₂Se₃ by over half.", "We haven't compared a gradient at W with measurement, so the known error doesn't cover it."], "caution": "Some of these results are doubtful; see the notes after them.", "structure": {"cell": {"a": 3.876, "c": 15.573}, "sites": [["W", "1a", 0, 0, 0], ["Pd", "1c", 0.5, 0.5, 0], ["Pd", "1d", 0.5, 0.5, 0.5], ["Pd", "2h", 0.5, 0.5, 0.2482], ["Pd", "4i", 0, 0.5, 0.1221], ["Pd", "4i", 0, 0.5, 0.3754], ["Al", "1b", 0, 0, 0.5], ["Al", "2g", 0, 0, 0.2607]], "relaxed_in": "r²SCAN", "starting_structure": "a calculated one from the Alexandria database"}, "values": {"sites": {"W": {"Vzz_1e21_V_per_m2": 4.13, "asymmetry": 0.0}, "Pd1": {"Vzz_1e21_V_per_m2": -8.13, "asymmetry": 0.0, "isotope": "105Pd", "quadrupole_coupling_size_MHz": 130, "highest_NQR_line_MHz": 38.9}, "Pd2": {"Vzz_1e21_V_per_m2": -6.27, "asymmetry": 0.0, "isotope": "105Pd", "quadrupole_coupling_size_MHz": 100, "highest_NQR_line_MHz": 30.0}, "Pd3": {"Vzz_1e21_V_per_m2": -7.06, "asymmetry": 0.0, "isotope": "105Pd", "quadrupole_coupling_size_MHz": 113, "highest_NQR_line_MHz": 33.8}, "Pd4": {"Vzz_1e21_V_per_m2": -7.95, "asymmetry": 0.21, "isotope": "105Pd", "quadrupole_coupling_size_MHz": 127, "highest_NQR_line_MHz": 37.7}, "Pd5": {"Vzz_1e21_V_per_m2": -6.6, "asymmetry": 0.14, "isotope": "105Pd", "quadrupole_coupling_size_MHz": 105, "highest_NQR_line_MHz": 31.5}, "Al1": {"Vzz_1e21_V_per_m2": 0.1, "asymmetry": 0.0, "Vzz_axis": "along c", "isotope": "27Al", "quadrupole_coupling_size_MHz": 0.35, "highest_NQR_line_MHz": 0.105}, "Al2": {"Vzz_1e21_V_per_m2": 0.13, "asymmetry": 0.0, "Vzz_axis": "along c", "isotope": "27Al", "quadrupole_coupling_size_MHz": 0.456, "highest_NQR_line_MHz": 0.137}}}, "ground_state": {"method": "r²SCAN", "program": "our DFT code", "energy_above_hull_meV_per_atom": 37, "magnetic_order": "none"}, "notes_on_the_results": {"notes": ["At Al1, a coarser mesh of k-points changes the gradient by 8%.", "At Al2, a coarser mesh of k-points changes the gradient by 6%.", "By Löwdin's projections, Al1's p orbital along the axis of Vzz holds 0.67 electrons, and the two across it 0.67 each on average; Al2's p orbital along the axis of Vzz holds 0.71 electrons, and the two across it 0.68 each on average. These counts move charge from anions to cations, so they compare only between sites with like neighbours, and to about 0.03 electron. In our tests an imbalance of under 0.2 electron followed the gradient poorly.", "The gradient at Pd1, Pd2, Pd3, Pd4 and Pd5 is what is left of large parts that cancel. In our repeats of gradients over 0.3 × 10²¹ V/m² that passed our other checks, our DFT code's and VASP's sizes differed by over a quarter at 3 of 36 sites of Pd and 12 of 55 of Pt.", "At W, Pd1, Pd2, Pd3, Pd4 and Pd5, a coarser mesh of k-points may change the gradient by up to a quarter, or by 0.04 × 10²¹ V/m² where it is small."]}, "run_times": {"this_property": ["Our DFT code, r²SCAN single point with electric field gradients (16 atoms, 768 k-points): 19 s on 16 vCPUs (AMD EPYC).", "Our DFT code, r²SCAN single point with electric field gradients (16 atoms, 392 k-points): 40 s on 4 vCPUs (AMD EPYC).", "Our DFT code, r²SCAN single point (16 atoms, 864 k-points): 18 s on 16 vCPUs (AMD EPYC).", "Together these used 13 vCPU-minutes."]}}